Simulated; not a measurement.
{"formula": "Rb2Bi2(SeO3)3F2", "space_group": "Cm", "property": "relaxed structure and formation energy", "method": {"name": "r²SCAN", "program": "dft", "known_error": "On oxides and halides in our tests, it missed measured formation enthalpies by 0.07 eV per atom and volumes by 1% on average. Its competing phases and elements may have used any of our builds. Put on one zero, their energies agreed within 0.13 meV per atom in nine of ten, but about one magnetic run in fifty ended in another state."}, "notes": ["A learned potential took the relaxation's first steps, and DFT finished it. No distortion of lower symmetry was looked for, except any that an order of spins or orbitals brings, so the crystal may be unstable against one.", "The values with spin–orbit coupling rest on a further run, with no atom moved. All the others leave it out. In our tests on four compounds of Pb, formation energies lay 0.12 eV per atom below measured enthalpies on average without the coupling, and 0.03 below with it.", "The hull is built from a list of measured and predicted phases of these elements, in the same method. Most of those were relaxed by a learned potential and then loosely by DFT, which in a few left the potential's cell as it was.", "Without spin–orbit coupling, which lowers free atoms of Tl, Pb, Bi and Po, the cohesive energy is too high.", "A label such as Rb1 counts that element's sites, in the structure's order.", "Our list of phases has no other structure of this formula, so none was compared.", "With spin–orbit coupling a gap in r²SCAN is usually too narrow, so it needn't be nearer the real one than the gap without."], "values": {"formation_energy_eV_per_atom": -1.506, "energy_above_hull_meV_per_atom": 0, "cohesive_energy_eV_per_atom": 3.78, "band_gap_eV": 3.79, "gap_is_direct": false, "least_direct_gap_eV": 3.8, "density_g_per_cm3": 5.51, "volume_Å3_per_atom": 16.86, "magnetic_order": "none", "formation_energy_with_spin_orbit_eV_per_atom": -1.444, "band_gap_with_spin_orbit_eV": 3.1, "least_direct_gap_with_spin_orbit_eV": 3.13, "dimensions_of_bonding": 3, "is_polar": true, "nearest_neighbours_Å": {"Se–O": 1.69, "Bi–F": 2.23, "Bi–O": 2.3, "Rb–F": 2.8}, "neighbours": {"Rb1 and Rb2": "2 F at 2.80 to 2.81 Å and 8 O at 2.87 to 3.40 Å [more O from 3.69 Å]", "Bi1": "6 O (4 at 2.30 to 2.40 and 2 at 2.71 Å) and 2 F at 2.48 Å", "Bi2": "2 F at 2.23 Å and 5 O (1 at 2.32, 2 at 2.41 and 2 at 2.71 Å)", "Se1, Se2 and Se3": "3 O at 1.69 to 1.72 Å [SeO₃ trigonal pyramid]", "O1": "1 Se at 1.69 Å, 1 Bi at 2.40 Å (Se–O–Bi 133°) and 1 Rb at 2.93 Å", "O2, O4 and O6": "1 Se at 1.71 Å, 1 Bi at 2.30 to 2.41 Å (Se–O–Bi 118 to 147°) and 2 Rb at 3.03 to 3.20 Å", "O3": "1 Se at 1.72 Å, 1 Bi at 2.37 Å (Se–O–Bi 123°) and 3 Rb (2 at 3.06 and 1 at 3.40 Å)", "O5": "1 Se at 1.70 Å, 2 Bi at 2.71 Å and 1 Rb at 2.87 Å", "F": "2 Bi at 2.23 and 2.48 Å (127° apart) and 2 Rb at 2.80 and 2.81 Å"}, "lowest_mixture_of_other_formulas": [{"formula": "RbBi(SeO3)2", "space_group": "P2_1/c", "share_of_atoms": 0.778, "formation_energy_eV_per_atom": -1.223, "structure_is_by_analogy": true}, {"formula": "RbBi2(SeO3)F5", "space_group": "P2_1/c", "share_of_atoms": 0.133, "formation_energy_eV_per_atom": -2.099}, {"formula": "Rb2BiF5", "space_group": "Pnma", "share_of_atoms": 0.089, "formation_energy_eV_per_atom": -2.826, "structure_is_from": "Alexandria"}], "energy_above_that_mixture_meV_per_atom": -23}, "measured": ["Measured at an unlisted temperature: a = 13.096 Å, b = 5.955 Å, c = 7.727 Å and β = 92.88° (Shi et al., Chemistry of Materials, 2020; COD 4003665). The relaxed volume is 0.9% larger. In the measured cell, the relaxed fractional coordinates put every atom within 0.07 Å of its measured place.", "Measured: volume 16.72 Å³/atom (293 K, diffraction)."], "structure": {"cell": {"a": 13.189, "b": 5.971, "c": 7.719, "beta": 92.91}, "sites": [["Rb", "2a", 0, 0, 0], ["Rb", "2a", 0.4246, 0, 0.3419], ["Bi", "2a", 0.1151, 0, 0.5226], ["Bi", "2a", 0.7115, 0, 0.1821], ["Se", "2a", 0.3088, 0, 0.8973], ["Se", "2a", 0.6117, 0, 0.7498], ["Se", "2a", 0.8432, 0, 0.5623], ["O", "2a", 0.1878, 0, 0.8135], ["O", "2a", 0.5843, 0, 0.9635], ["O", "2a", 0.9415, 0, 0.4246], ["O", "4b", 0.0378, 0.2849, 0.6683], ["O", "4b", 0.2723, 0.2842, 0.4775], ["O", "4b", 0.3092, 0.2237, 0.0357], ["F", "4b", 0.0973, 0.2522, 0.2669]], "relaxed_in": "r²SCAN", "before_relaxation": {"source": "a measured one from the Crystallography Open Database", "space_group": "Cm", "cell": {"a": 13.096, "b": 5.955, "c": 7.727, "beta": 92.88}, "sites": [["Rb", "2a", 0, 0, 0], ["Rb", "2a", 0.4239, 0, 0.3411], ["Bi", "2a", 0.1169, 0, 0.5246], ["Bi", "2a", 0.7109, 0, 0.1774], ["Se", "2a", 0.3099, 0, 0.8923], ["Se", "2a", 0.612, 0, 0.7486], ["Se", "2a", 0.8432, 0, 0.5635], ["O", "2a", 0.1901, 0, 0.8088], ["O", "2a", 0.5837, 0, 0.9598], ["O", "2a", 0.9404, 0, 0.423], ["O", "4b", 0.0388, 0.2849, 0.6671], ["O", "4b", 0.2704, 0.2846, 0.4832], ["O", "4b", 0.3091, 0.2217, 0.0267], ["F", "4b", 0.0991, 0.2558, 0.2651]]}}, "notes_on_the_results": {"notes": ["Through its 6 O and 2 F, Bi1 shares edges with 2 Bi, and corners with 6 Se. Through its 5 O and 2 F, Bi2 shares edges with 2 Bi and 1 Se, and corners with 3 Se. Through their 3 O, Se1 and Se2 each share corners with 3 Bi. Through its 3 O, Se3 shares an edge with 1 Bi, and corners with 3 Bi. That count leaves out Rb.", "The formation energy is relative to bcc Rb, rhombohedral Bi, trigonal Se, O₂ molecules and F₂ molecules.", "The relaxed crystal is itself among the listed phases, and the Materials Project or the COD lists a sample in its space group.", "No moments survive from a start with parallel spins.", "The band gap is indirect, from Γ to the zone-boundary point k = (1, 0, 0). The least direct gap lies at the zone-boundary point k = (1, 0, 0). Here k is in the reciprocal axes of the conventional cell.", "Without spin–orbit coupling, a wide gap in r²SCAN of an oxide of Bi is typically within about 10% of the measured edge of absorption."]}, "run_times": {"relaxation_and_ground_state": ["r²SCAN single point, 2 runs (18 atoms): 14 s (24 k-points) and 30 s (36 k-points, spin-polarised) on 4 vCPUs (AMD EPYC).", "r²SCAN single point (18 atoms, 162 k-points): 19 s on 16 vCPUs (AMD EPYC).", "r²SCAN relaxation (18 atoms, 36 k-points, 7 steps): 13 s on 16 vCPUs (AMD EPYC).", "r²SCAN single point with band energies (18 atoms, 36 k-points, bands at 89 k-points): 21 s on 16 vCPUs (AMD EPYC).", "r²SCAN single point with band energies (18 atoms, 36 k-points, bands at 10 k-points): 19 s on 4 vCPUs (AMD EPYC).", "r²SCAN+SOC single point with band energies, 2 runs (18 atoms, 24 k-points): 22 s (bands at 10 k-points) and 34 s (with a search for the band edges over many further k-points) on 16 vCPUs (AMD EPYC).", "Together these used 33 vCPU-minutes."]}}